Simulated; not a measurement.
{"formula": "SrMn(SeO3)2", "space_group": "P2_1/c", "property": "Bader charges", "method": {"name": "r²SCAN+U (U = 1.7 eV on Mn), with Bader's analysis of the density", "program": "our DFT code", "known_error": "In our tests on over 100 crystals, our DFT code's and VASP's mean charges of an element differed by 0.01 e in the median, and by about 0.3 e at most, in perchlorates, where our DFT code's match a calculation with all the electrons."}, "notes": ["A Bader charge is not an oxidation state: in a salt it's usually smaller, and in an alloy it also counts how the atoms share the space.", "Our own script averages the atoms' charges, and gives any maximum of the density on a bond between two like atoms of a non-metal or metalloid to those atoms.", "The remaining notes are on the crystal's structure and ground state.", "In our tests on oxides, the gap in r²SCAN with a U missed measured ones by 0.5 eV on average, and was about as often too wide as too narrow.", "r²SCAN+U can choose the wrong magnetic order, or give one to a crystal that really has none."], "structure": {"cell": {"a": 4.467, "b": 14.817, "c": 10.333, "beta": 111.58}, "sites": [["Sr", "4e", 0.2054, 0.1167, 0.4621], ["Mn", "4e", 0.0169, 0.1549, 0.7841], ["Se", "4e", 0.1414, 0.6981, 0.4288], ["Se", "4e", 0.4519, -0.0014, 0.2226], ["O", "4e", 0.0742, 0.5114, 0.7246], ["O", "4e", 0.0962, 0.2012, 0.243], ["O", "4e", 0.1273, 0.1998, 0.9893], ["O", "4e", 0.2318, 0.6885, 0.9391], ["O", "4e", 0.3452, 0.5328, 0.1108], ["O", "4e", 0.4608, 0.1157, 0.7623]], "relaxed_in": "r²SCAN+U (U = 1.7 eV on Mn)", "starting_structure": "a measured one from the Crystallography Open Database"}, "values": {"mean_charges_e": {"Sr": 1.69, "Mn": 1.56, "Se": 2.04, "O": -1.22}, "mean_basin_volumes_Å3": {"Sr": 16.9, "Mn": 11.1, "Se": 17.4, "O": 16.0}}, "ground_state": {"method": "r²SCAN+U", "program": "our DFT code", "energy_above_hull_meV_per_atom": 0, "magnetic_order": "antiferromagnetic"}, "run_times": {"this_property": ["Our DFT code, r²SCAN+U single point with Bader charges (80 atoms, 40 k-points, spin-polarised): 8.9 min on 16 vCPUs (AMD EPYC)."]}}